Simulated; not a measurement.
{"formula": "Tl3Ac2ScSe6", "space_group": "C2/m", "property": "Bader charges", "method": {"name": "r²SCAN+rVV10, with Bader's analysis of the density", "program": "our DFT code", "known_error": "In our tests on over 100 crystals, our DFT code's and VASP's mean charges of an element differed by 0.01 e in the median, and by about 0.3 e at most, in perchlorates, where our DFT code's match a calculation with all the electrons."}, "notes": ["A Bader charge is not an oxidation state: in a salt it's usually smaller, and in an alloy it also counts how the atoms share the space.", "Our own script averages the atoms' charges, and gives any maximum of the density on a bond between two like atoms of a non-metal or metalloid to those atoms.", "The values leave out spin–orbit coupling.", "The remaining notes are on the crystal's structure and ground state.", "The gap in r²SCAN+rVV10 is typically 20 to 30% too narrow, by our tests."], "structure": {"cell": {"a": 7.551, "b": 13.001, "c": 7.982, "beta": 108.17}, "sites": [["Tl", "2a", 0, 0, 0], ["Tl", "4g", 0, 0.3297, 0], ["Sc", "2d", 0, 0.5, 0.5], ["Ac", "4h", 0, 0.1662, 0.5], ["Se", "4i", 0.2703, 0, 0.7189], ["Se", "8j", 0.22, 0.3498, 0.7088]], "relaxed_in": "r²SCAN+rVV10", "starting_structure": "a calculated one from the Alexandria database"}, "values": {"mean_charges_e": {"Tl": 0.55, "Sc": 1.82, "Ac": 1.98, "Se": -1.24}, "mean_basin_volumes_Å3": {"Tl": 32.1, "Sc": 11.4, "Ac": 25.7, "Se": 35.5}}, "ground_state": {"method": "r²SCAN+rVV10", "program": "our DFT code", "energy_above_hull_meV_per_atom": 51, "magnetic_order": "none"}, "run_times": {"this_property": ["Our DFT code, r²SCAN+rVV10 single point with Bader charges (12 atoms, 96 k-points): 22 s on 16 vCPUs (Intel Xeon)."]}}